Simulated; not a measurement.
{"formula": "MgWO4", "space_group": "C2/c", "property": "relaxed structure and formation energy", "method": {"name": "r²SCAN+rVV10", "program": "dft", "known_error": "On layered crystals in our tests, it missed measured formation enthalpies by 0.08 eV per atom and volumes by 1.9% on average. Its competing phases and elements may have used one too. Put on one zero, their energies agreed within 0.13 meV per atom in nine of ten, but about one magnetic run in fifty ended in another state."}, "notes": ["A learned potential took the relaxation's first steps, and DFT finished it. No distortion of lower symmetry was looked for, except any that an order of spins or orbitals brings, so the crystal may be unstable against one.", "The values with spin–orbit coupling rest on a further run, with no atom moved. All the others leave it out.", "The hull is built from a list of measured and predicted phases of these elements, in the same method. Most of those were relaxed by a learned potential and then loosely by DFT, which in a few left the potential's cell as it was.", "In our tests the cohesive energies of 22 transition metals missed by 0.4 eV per atom on average, and a compound carries its elements' errors in proportion.", "A label such as O1 counts that element's sites, in the structure's order.", "The formation energy is relative to hcp Mg, bcc W and O₂ molecules.", "In a wide-gap oxide of Ti, V, Nb, Ta, Mo or W, the gap in r²SCAN+rVV10 is typically 0 to 15% below the measured edge of absorption, by our tests."], "structure": {"cell": {"a": 6.27, "b": 12.001, "c": 4.829, "beta": 129.65}, "sites": [["Mg", "4e", 0, 0.0942, 0.25], ["W", "4e", 0, 0.5966, 0.25], ["O", "8f", 0.2202, 0.3173, 0.7383], ["O", "8f", 0.2396, 0.4587, 0.227]], "relaxed_in": "r²SCAN+rVV10", "before_relaxation": {"source": "a calculated one from the Alexandria database", "space_group": "C2/c", "cell": {"a": 6.361, "b": 13.274, "c": 4.917, "beta": 129.48}, "sites": [["Mg", "4e", 0, 0.0909, 0.25], ["W", "4e", 0, 0.5857, 0.25], ["O", "8f", 0.2304, 0.3327, 0.7606], ["O", "8f", 0.233, 0.4606, 0.239]]}}, "values": {"formation_energy_eV_per_atom": -2.616, "energy_above_hull_meV_per_atom": 81, "cohesive_energy_eV_per_atom": 6.22, "band_gap_eV": 4.23, "gap_is_direct": true, "least_direct_gap_eV": 4.23, "density_g_per_cm3": 6.46, "volume_Å3_per_atom": 11.66, "magnetic_order": "none", "formation_energy_with_spin_orbit_eV_per_atom": -2.606, "band_gap_with_spin_orbit_eV": 4.21, "least_direct_gap_with_spin_orbit_eV": 4.21, "dimensions_of_bonding": 2, "is_polar": false, "nearest_neighbours_Å": {"W–O": 1.75, "Mg–O": 2.02}, "neighbours": {"Mg": "6 O (2 at 2.02, 2 at 2.05 and 2 at 2.26 Å) [MgO₆ octahedron, uneven bonds, angles 75 to 117°]", "W": "6 O (2 at 1.75, 2 at 1.89 and 2 at 2.28 Å) [WO₆ octahedron, uneven bonds, angles 74 to 108°]", "O1": "1 W at 1.75 Å and 1 Mg at 2.02 Å", "O2": "2 W at 1.89 and 2.28 Å and 2 Mg at 2.05 and 2.26 Å"}, "shortest_distances_of_other_pairs_Å": {"Mg–W": 3.13, "Mg–Mg": 3.31, "W–W": 3.35}, "lowest_mixture_of_other_formulas": [{"formula": "Mg3WO6", "space_group": "R-3", "share_of_atoms": 0.556, "formation_energy_eV_per_atom": -2.789, "structure_is_from": "Alexandria"}, {"formula": "WO3", "space_group": "P-1", "share_of_atoms": 0.444, "formation_energy_eV_per_atom": -2.332, "structure_is_from": "the Materials Project"}], "energy_above_that_mixture_meV_per_atom": -30}, "measured": ["Measured on MgWO4 (wolframite, monoclinic, P2/c): band gap 4.06 eV.", "Measured on MgWO4 (P2/c): band gap 4.95 eV (77 K, excitation threshold of thermally stimulated luminescence).", "Measured on MgWO4 (wolframite, P2/c): band gap 4.06 eV (direct, optical absorption).", "Measured on MgWO4 (P2/c): density 6841 kg/m³.", "Measured on MgWO4 (P2/c): density 6.89 g/cm³.", "Measured on MgWO4 (monoclinic, P2/c): density 6.8 g/cm³.", "Measured on MgWO4 (monoclinic, P2/c): formation enthalpy -1533.9 kJ/mol (298 K).", "Measured on MgWO4 (P2/c): formation enthalpy -345.2 kcal/mol (298 K).", "Measured on MgWO4 (P2/c): formation enthalpy -1517 kJ/mol (298 K, Kubaschewski's thermochemical tables).", "Measured on MgWO4 (P2/c): volume 10.98 Å³/atom (diffraction).", "Measured on MgWO4 (P2/c): volume 11.00 Å³/atom (diffraction)."], "notes_on_the_results": {"notes": ["Through its 6 O, Mg shares edges with 2 Mg and 4 W, and corners with 2 W. Through its 6 O, W shares edges with 4 Mg and 2 W, and corners with 2 Mg.", "The strongest bonds, judged by their lengths, form layers, and the shortest contact between those is O–O at 2.82 Å.", "The crystal lies 81 meV per atom above another structure of this formula, a measured one (COD 9013903) in space group P2/c. That structure has a formation energy of −2.696 eV per atom and 10.8 Å³ per atom, and is listed with 12 atoms in its primitive cell. On its own mesh of k-points, that structure's gap is 3.8 eV in r²SCAN+rVV10.", "No moments survive from a start with parallel spins.", "The band gap is direct, at Γ."]}, "run_times": {"relaxation_and_ground_state": ["The learned potential PET-MAD, first guess at the structure, which DFT may not use (12 atoms): 10 s on 4 vCPUs (Intel Xeon).", "r²SCAN+rVV10 single point, 2 runs (12 atoms): 6 s (40 k-points) and 12 s (60 k-points, spin-polarised) on 4 vCPUs (AMD EPYC).", "r²SCAN+rVV10 relaxation, 2 runs (12 atoms): 7 s (60 k-points, 8 steps) and 8 s (252 k-points, 2 steps) on 16 vCPUs (AMD EPYC).", "r²SCAN+rVV10 single point with band energies (12 atoms, 60 k-points, bands at 139 k-points): 11 s on 16 vCPUs (AMD EPYC).", "r²SCAN+rVV10 single point with band energies (12 atoms, 60 k-points, bands at 19 k-points): 8 s on 4 vCPUs (AMD EPYC).", "r²SCAN+rVV10+SOC single point with band energies (12 atoms, 40 k-points, bands at 11 k-points): 9 s on 16 vCPUs (AMD EPYC).", "Together these used 12 vCPU-minutes."]}}